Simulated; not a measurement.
{"formula": "ScTaAl2", "space_group": "Pmmm", "property": "electric field gradients and quadrupole couplings", "method": {"name": "r²SCAN", "program": "dft", "known_error": "In our tests on 74 crystals, none a known magnet or with a U, 83 quadrupole couplings lay typically 10% from the measured ones, but small ones can be far off, and in four salts with nearly degenerate d orbitals Fe's Mössbauer splittings were mostly 1.6 to 3 times too large."}, "notes": ["The gradients are for atoms at rest. Vzz is the tensor's principal value of largest size. A coupling is the size of eQVzz/h, for the isotope's tabulated quadrupole moment Q (Stone, IAEA, INDC(NDS)-0833, 2021).", "Spin–orbit coupling is left out, which can move the gradients at and beside Ta. In our tests it moved some heavy elements' by next to nothing, and Bi's in Bi₂Se₃ by over half.", "The gradients are those of the magnetic state, whose order, uneven filling of the orbitals or slight distortion can give a site a gradient or an asymmetry that the structure's symmetry forbids. Where it makes a site's atoms differ, the largest is given. An NQR line leaves out the hyperfine field of that order, which would split it.", "The remaining notes are on the crystal's structure and ground state.", "r²SCAN can give a metal moments that are too large, or that the real one lacks, and can choose the wrong order."], "caution": "Some of these results are doubtful; see the notes after them.", "structure": {"cell": {"a": 2.917, "b": 4.086, "c": 5.949}, "sites": [["Sc", "1a", 0, 0, 0], ["Ta", "1c", 0, 0, 0.5], ["Al", "2t", 0.5, 0.5, 0.2704]], "relaxed_in": "r²SCAN", "starting_structure": "a calculated one from the Alexandria database"}, "values": {"sites": {"Sc": {"Vzz_1e21_V_per_m2": -3.98, "asymmetry": 0.5, "isotope": "45Sc", "quadrupole_coupling_size_MHz": 21.2, "highest_NQR_line_MHz": 4.42}, "Ta": {"Vzz_1e21_V_per_m2": -22.1, "asymmetry": 0.33, "isotope": "181Ta", "quadrupole_coupling_size_MHz": 1695, "highest_NQR_line_MHz": 359}, "Al": {"Vzz_1e21_V_per_m2": -2.55, "asymmetry": 0.05, "Vzz_axis": "along b", "isotope": "27Al", "quadrupole_coupling_size_MHz": 9.04, "highest_NQR_line_MHz": 2.71}}}, "ground_state": {"method": "r²SCAN", "program": "dft", "energy_above_hull_meV_per_atom": 96, "magnetic_order": "antiferromagnetic", "kind_of_order_is_decided_in_this_method": false}, "notes_on_the_results": {"notes": ["By Löwdin's projections, Al's p orbital along the axis of Vzz holds 0.94 electrons, and the two across it 0.75 each on average. These counts move charge from anions to cations, so they compare only between sites with like neighbours, and to about 0.03 electron. In our tests an imbalance of under 0.2 electron followed the gradient poorly.", "At Sc and Ta, a coarser mesh of k-points may change the gradient by up to a quarter, or by 0.04 × 10²¹ V/m² where it is small.", "The remaining notes are on the crystal's structure and ground state.", "The magnetic order is undecided, since the lowest states are too close to rank with confidence."]}, "run_times": {"this_property": ["r²SCAN single point with electric field gradients, 2 runs (8 atoms, spin-polarised): 33 s (1,320 k-points) and 36 s (2,800 k-points) on 16 vCPUs (Intel Xeon).", "r²SCAN single point (8 atoms, 1,408 k-points, spin-polarised): 47 s on 16 vCPUs (Intel Xeon).", "Together these used 31 vCPU-minutes."]}}